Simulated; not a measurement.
{"formula": "LaPt4Si12", "space_group": "Im-3", "property": "Bader charges", "method": {"name": "r²SCAN, with Bader's analysis of the density", "program": "our DFT code", "known_error": "In our tests on over 100 crystals, our DFT code's and VASP's mean charges of an element differed by 0.01 e in the median, and by about 0.3 e at most, in perchlorates, where our DFT code's match a calculation with all the electrons."}, "notes": ["A Bader charge is not an oxidation state: in a salt it's usually smaller, and in an alloy it also counts how the atoms share the space.", "Our own script averages the atoms' charges, and gives any maximum of the density on a bond between two like atoms of a non-metal or metalloid to those atoms.", "Electrons between the atoms, as in an electride, count as an atom's unless the density has a maximum there.", "The values leave out spin–orbit coupling."], "values": {"mean_charges_e": {"La": 1.63, "Pt": -1.75, "Si": 0.45}, "mean_basin_volumes_Å3": {"La": 20.9, "Pt": 23.6, "Si": 14.9}}, "structure": {"cell": {"a": 8.378}, "sites": [["La", "2a", 0, 0, 0], ["Pt", "8c", 0.25, 0.25, 0.25], ["Si", "24g", 0, 0.1489, 0.3588]], "relaxed_in": "r²SCAN", "starting_structure": "a calculated one from the Alexandria database"}, "ground_state": {"method": "r²SCAN", "program": "our DFT code", "energy_above_hull_meV_per_atom": 45, "magnetic_order": "none"}, "run_times": {"this_property": ["Our DFT code, r²SCAN single point with Bader charges (17 atoms, 7×7×7 k-mesh): 25 s on 4 vCPUs (AMD EPYC)."]}}